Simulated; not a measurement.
{"formula": "Mn2FeNiN", "space_group": "P4/mmm", "property": "magnetocrystalline anisotropy and orbital moments", "method": {"name": "r²SCAN with spin–orbit coupling, in the projected form, by second variation, summed by tetrahedra, without the spins' canting", "program": "dft", "known_error": "On 20 ferromagnetic metals in our tests, given their measured structures and orders, it had the measured easy direction for 16 and the anisotropy constant within a factor of two for 10, but another order can reverse its sign. r²SCAN has no unique form for spins that can tilt. On 60 random magnets with small cells, in the DFT code but with smearing, older PAW data and coarser k-meshes, the spin–orbit part in its multicollinear form, which we trust less, differed from the projected form's by a median of 21%, and had the other sign for 6."}, "notes": ["The anisotropy is for 0 K, and includes the dipolar energy. We haven't tested the orbital moments against measurements.", "The remaining notes are on the crystal's structure and ground state.", "r²SCAN can give a metal moments that are too large, or that the real one lacks, and can choose the wrong order.", "r²SCAN's large moments on Mn made several metals' volumes over 5% too large in our tests."], "values": {"anisotropy_constant_MJ_per_m3": -0.7, "anisotropy_energy_meV_per_magnetic_atom": -0.063, "easy_plane_at_right_angles_to": "c", "direction_is_clear_of_the_k_point_error": true, "field_that_turns_it_out_of_the_plane_T": 0.82, "spin_magnetisation_T": 2.14, "orbital_moments_μB": {"spins along c": {"Mn": 0.004, "Fe": 0.051, "Ni": 0.073, "N": -0.002}, "spins along a": {"Mn": 0.012, "Fe": 0.041, "Ni": 0.063, "N": -0.003}}}, "structure": {"cell": {"a": 3.904, "c": 3.796}, "sites": [["Mn", "2e", 0, 0.5, 0.5], ["Fe", "1a", 0, 0, 0], ["Ni", "1c", 0.5, 0.5, 0], ["N", "1b", 0, 0, 0.5]], "relaxed_in": "r²SCAN", "starting_structure": "a calculated one from the Alexandria database"}, "ground_state": {"method": "r²SCAN", "program": "dft", "energy_above_hull_meV_per_atom": 113, "magnetic_order": "ferromagnetic"}, "notes_on_the_results": {"notes": ["Spin–orbit coupling is added to the collinear state by second variation. In r²SCAN the spin moments within atomic spheres are Mn 3.14, Fe 2.71, Ni 0.80 μB. The magnetic atoms are taken to be those of Mn, Fe and Ni.", "The spins lie in the plane at right angles to c. Along c they cost 0.063 meV per magnetic atom more, so K = −0.70 MJ/m³, to within about 0.04 from the k-points and how they are summed.", "In meV per magnetic atom, the energy along a less that along c is made of −0.054 from spin–orbit coupling in second variation with smearing, −0.002 from removing the smearing and −0.007 from the dipolar fields between the atoms (without a sample's shape). Half the change in each element's spin–orbit energy is Mn −0.007, Fe −0.063, Ni +0.018, N −0.001. That splits what two elements cause together equally between them, and would add up to the first part if second order were exact.", "Orbital moments are means over a site's atoms, projected on orthogonalised (Löwdin) atomic orbitals, in second variation, and positive where parallel to the atom's spin.", "As a magnet it has no easy axis, and so no magnetic hardness.", "The dipolar part is summed over the spin density of the run without spin–orbit coupling. It leaves out each atom's field on itself, taking an atom to be all the points that lie nearest to it. With touching spheres as the atoms, it would be −0.006 meV per magnetic atom, in place of −0.007.", "In its projected form, r²SCAN sees the spin density only along the direction that is being tested, so a tilt of the spins away from that direction has no exchange field. Symmetry lets the spins cant when they lie along some of these directions. The projected form leaves out the energy of that canting, which can exceed the whole anisotropy, and reverse its sign.", "The finest k-mesh has 5,488 points. The directions' energies are summed on it by tetrahedra, which have no smearing but converge more slowly with the k-mesh. The density, the spin and orbital moments and the elements' shares have a Gaussian smearing of 0.1 eV. The PAW data and the cutoff, of 561 eV, are the defaults of the DFT code."]}, "run_times": {"this_property": ["r²SCAN single point (5 atoms, 686 k-points, spin-polarised): 18 s on 4 vCPUs (Intel Xeon).", "NumPy and SciPy, dipolar sum over the spin density: 3 s on 4 vCPUs (Intel Xeon).", "r²SCAN single point with force-theorem magnetic anisotropy, continued from the converged state (5 atoms, 686 k-points, 5,488-point k-mesh for the non-self-consistent bands, spin-polarised): 1.9 min on 4 vCPUs (Intel Xeon).", "Together these used 9.1 vCPU-minutes."]}}